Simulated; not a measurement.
{"formula": "CsMn(CN)3", "space_group": "Fm-3m", "property": "phonon spectrum", "method": {"name": "harmonic phonons by finite displacements in r²SCAN", "program": "The DFT code for the forces and phonopy 4.13 for the interpolation, with our own scripts for the force constants and sums", "known_error": "Our tests against measurement had no spectrum whose electrons changed their state."}, "notes": ["The remaining notes are on the crystal's structure and ground state.", "Without a U, r²SCAN can turn an insulating salt or complex with moments into a metal.", "r²SCAN can give a metal moments that are too large, or that the real one lacks, and can choose the wrong order."], "caution": "Some of these results are doubtful; see the notes after them.", "structure": {"cell": {"a": 10.053}, "sites": [["Cs", "8c", 0.25, 0.25, 0.25], ["Mn", "4a", 0, 0, 0], ["Mn", "4b", 0.5, 0.5, 0.5], ["C", "24e", 0.1902, 0, 0], ["N", "24e", 0.3071, 0, 0]], "relaxed_in": "r²SCAN", "starting_structure": "a calculated one from the Materials Project"}, "values": {"has_imaginary_modes": null, "highest_frequency_cm-1": null, "mean_frequency_cm-1": null, "zero_point_energy_meV_per_atom": null, "vibrational_entropy_J_per_K_mol_atoms": null, "isochoric_heat_capacity_J_per_K_mol_atoms": null}, "ground_state": {"method": "r²SCAN", "program": "dft", "energy_above_hull_meV_per_atom": 95, "magnetic_order": "ferromagnetic"}, "notes_on_the_results": {"notes": ["Those differ slightly, which adds to the error of any difference between the runs, and can by itself fail a check.", "The spectrum isn't settled, since shifts of the atoms by about 0.003 Å changed the energy or the moments by more than harmonic forces allow.", "So the following numbers, which the forces give all the same, don't count as values. They may be far off, and show neither that the crystal is stable nor that it would distort. They were found by frozen waves at 4 distinct wavevectors, interpolated by phonopy from a superlattice that is at least 14 Å across. Its magnetic state has less symmetry than its space group, as has any distortion that comes with it, which can split modes, and where it makes two kinds of one named point, the softer is listed. The lowest mode is 502i cm⁻¹ at Γ.", "At Γ the optical modes are at 502i, 14i (×2), 56, 62 (×2), 63, 85 (×2), 96, 253 (×2), 257, 257 (×2), 264 (×2), 269, 356 (×2), 359, 361 (×2), 367, 373, 501, 503 (×2), 503 (×2), 521, 527, 529, 534 (×2), 539, 611, 615 (×2), 1948, 1948, 2031 (×2), 2044 and 2145 cm⁻¹. The whole spectrum's top is 2162 cm⁻¹.", "On the zone's boundary, where a wave doubles the cell, the lowest mode at each point is 415i cm⁻¹ at L and 414i cm⁻¹ at X.", "With every imaginary mode, which is 9.9% of all, taken as a real one of the same size, the sums over the zone give a mean frequency of 525 cm⁻¹, a zero-point energy of 97.6 meV per atom, and at 298 K an entropy of 21.5 and a heat capacity of 17.4 J/(K·mol of atoms). The lowest gap in the spectrum runs from 696 to 1616 cm⁻¹."]}, "run_times": {"this_property": ["r²SCAN single point (16 atoms, 6×6×6 k-mesh, spin-polarised): 30 s on 16 vCPUs (AMD EPYC).", "r²SCAN single point, 43 runs (spin-polarised): from 65 s (16 atoms, 6×6×6 k-mesh) to 5.9 min (32 atoms, 108 k-points) on 16 vCPUs, summing to 1.8 h.", "phonopy, phonon spectrum and thermal properties from given force constants (16 atoms): 2 s on 4 vCPUs (AMD EPYC).", "Together these used 29 vCPU-hours."]}}